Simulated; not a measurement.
{"formula": "W5B21", "space_group": "P6_3/m", "property": "a first look at the mean thermal expansion and, from orthorhombic up, each axis's", "method": {"name": "quasi-harmonic phonons in a learned potential, starting from the crystal as relaxed in r²SCAN", "program": "the learned potential PET-MAD", "settings": {"potential": "PET-MAD"}, "run_in": "PET-MAD", "by_quantity": ["bulk modulus: PET-MAD, Reuss's bound at 300 K, on a structure that the potential relaxed and DFT didn't", "Grüneisen parameter: PET-MAD, quasi-harmonic to first order, on a structure that the potential relaxed and DFT didn't, at 300 K", "heat capacity: PET-MAD, quasi-harmonic to first order, at constant pressure, on a structure that the potential relaxed and DFT didn't, at 300 K", "linear thermal expansion: PET-MAD, quasi-harmonic to first order, on a structure that the potential relaxed and DFT didn't, at 300 K; a mean over directions", "mean linear thermal expansion: PET-MAD, quasi-harmonic to first order, on a structure that the potential relaxed and DFT didn't; a mean over directions"], "in_general": "The potential, not DFT, relaxes the crystal, whose phonons are calculated with it pulled and pushed. Grüneisen's relation gives the expansion, at the volume of 0 K. A potential's phonons can change erratically with strain. Which axis expands most is often wrong. The potential gives the forces and stresses. Our own scripts relax the crystal and take its compliance and force constants by finite differences, phonopy interpolates those, and the scripts sum over the modes.", "caveats": ["This first-order formula was chosen here over the full quasi-harmonic one because it matched measured expansions better, and this crystal may have been among those compared.", "The compound usually called WB₄ is really about WB₄.₂, with triangles of B in place of a third of the W on one site, at random. This is an ordered model of it. Stoichiometric WB₄, made under high pressure, is calculated apart."]}, "caution": "Some of these results are doubtful; see the notes after them.", "values": {"mean_linear_thermal_expansion_at_300_K_by_a_learned_potential_in_10⁻⁶/K": 4.7, "mean_linear_thermal_expansion_from_300_to_1000_K_by_a_learned_potential_in_10⁻⁶/K": 6.5, "mean_Grüneisen_parameter_at_300_K_by_a_learned_potential": 1.46, "thermal_pressure_coefficient_at_300_K_by_a_learned_potential_in_MPa/K": 3.99, "Reuss_bulk_modulus_at_300_K_by_a_learned_potential_in_GPa": "278.7 (and 286.1 at 0 K without vibrations)", "heat_capacity_at_constant_pressure_at_300_K_by_a_learned_potential_in_J/(K·mol_of_atoms)": 14.2, "thermal_expansion_along_a_at_300_K_by_a_learned_potential_in_10⁻⁶/K": 5.0, "thermal_expansion_along_b_at_300_K_by_a_learned_potential_in_10⁻⁶/K": 5.0, "thermal_expansion_along_c_at_300_K_by_a_learned_potential_in_10⁻⁶/K": 4.3}, "structure": {"cell": {"a": 8.969, "c": 6.346}, "sites": [["W", "2a", 0, 0, 0.25], ["W", "2c", "1/3", "2/3", 0.25], ["W", "6h", -0.0017, 0.3354, 0.25], ["B", "6h", 0.5478, 0.3364, 0.25], ["B", "12i", 0.1106, 0.2225, 0.0019], ["B", "12i", 0.1109, 0.5539, -0.0051], ["B", "12i", 0.2197, 0.4438, -0.0039]], "relaxed_in": "r²SCAN", "starting_structure": "a guess, made by ordering the partly filled sites of the structure that Lech et al. measured in 2015"}, "notes_on_the_results": {"notes": ["Thermal expansion, quasi-harmonic to first order, in the learned potential PET-MAD, which learned r²SCAN. The potential itself relaxed the crystal, to 8.49 Å³ per atom, and every value here is for that structure, which DFT didn't relax. The phonons are on a dense mesh, with the crystal pulled and pushed a little. The axes are those of its cell in P6_3/m, with a = 8.93 and c = 6.38 Å. The values along them are very unsure: the length of our pulls alone can part two equivalent directions by 10 × 10⁻⁶/K, as it did when hcp Zr was treated as orthorhombic. It leaves out electrons, spins, defects, melting and other changes of phase, and any anharmonicity beyond the modes' shift with strain.", "At 300 K the mean linear coefficient is 4.7 × 10⁻⁶/K: 5.0 across c and 4.3 along c. The mean coefficient is 1.9 at 100 K, 3.4 at 200 K, 5.7 at 400 K, 6.2 at 500 K, 6.9 at 700 K, 7.3 at 1000 K and 7.5 at 1300 K, and averages 6.5 from 300 to 1000 K. The modes and the stiffness are kept as at 0 K, so a real crystal's coefficient usually rises further when hot.", "At 300 K the coefficient is the mean Grüneisen parameter, 1.46, times the heat capacity, 2.73 J/(K cm³), over three times the bulk modulus, 280.3 GPa by Reuss's bound, all at the volume that zero-point motion gives at 0 K. The first two multiply to the thermal pressure coefficient, by which the pressure rises at fixed volume: 3.99 MPa/K.", "The lowest third of the modes, at 256 cm⁻¹ on average and with 57% of their kinetic energy on W, have a Grüneisen parameter of 1.77, and add 2.9 × 10⁻⁶/K to the mean coefficient. For the middle third (572 cm⁻¹, 99% on B) those are 1.10 and 1.2, and for the highest (882 cm⁻¹, 100% on B) 1.24 and 0.7.", "If the cell were held, the thermal pressure would grow by 4.14 across c and 3.71 along c, in MPa/K. The compliances that turn that into strain, at the volume of 0 K, are S₁₁ + S₁₂ = 1.46, S₁₃ = −0.29 and S₃₃ = 1.82 per TPa.", "Zero-point motion changes the static crystal's volume by +0.86%, and warming to 300 K by a further +0.23%. That takes the bulk modulus from the static crystal's 286.1 GPa to 278.7. The heat capacity at 300 K is 14.1 J/(K·mol of atoms) at constant volume, and 14.2 at constant pressure."], "on_the_method": {"caveats": ["The phonons are on a dense mesh, with the crystal pulled and pushed a little. The axes are those of its cell in P6_3/m, with a = 8.93 and c = 6.38 Å. The values along them are very unsure: the length of our pulls alone can part two equivalent directions by 10 × 10⁻⁶/K, as it did when hcp Zr was treated as orthorhombic. It leaves out electrons, spins, defects, melting and other changes of phase, and any anharmonicity beyond the modes' shift with strain."]}}, "run_times": {"this_calculation": ["The learned potential PET-MAD, relaxation (52 atoms): 22 s on 4 vCPUs (AMD EPYC).", "The learned potential PET-MAD, relaxation, and quasi-harmonic phonons in supercells (52-atom unit cell): 8.0 min on 16 vCPUs (Intel Xeon).", "Together these used 2.2 vCPU-hours."]}}